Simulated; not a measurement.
{"material": "YPd₃ on 3C-SiC(001)", "family": "contacts to silicon carbide", "design": {"semiconductor": "3C-SiC", "face": "(001)", "contact": "YPd3"}, "name": "YPd₃ on 3C-SiC(001)", "semiconductor": "3C-SiC", "semiconductor_face": "(001)", "contact": "YPd3", "contact_structure": "relaxed from COD 1522384", "contact_space_group": "Pm-3m", "spin": "none, so any magnetic order is left out", "terminating_element": null, "segregated_element": null, "method": "Periodic cells of alternating semiconductor and contact, each with two interfaces and its own orientation of the contact, which takes the strain. The learned potential PET-MAD chose each cell's endings and arrangement. Our DFT code then relaxed all but the semiconductor's middle in r²SCAN (PAW, 480 eV). A barrier joins r²SCAN's Fermi level to the bulk's HSE06 band edges through the electrostatic potential in that middle, with spin–orbit coupling in the valence edge. It and the interface energy are means of the cell's two interfaces. The interface energy is against the bulk semiconductor and the strained contact, whose strain energy is the learned potential's, at the chemical potentials given, which are in the middle of any range that is left free, and against the pure element for any added atoms. That with no reservoir has each cell at the potentials that favour it least, of those that the two crystals allow. A relaxation has settled once its forces are under 0.12 eV/Å and the next step promises under 0.03 eV, or once they are under 0.35 eV/Å and two steps have gained under 0.03 eV.", "check_against_measurements": {"summary": "This method failed its comparison with measurements on such contacts. Against 8 published barriers of cleanly laid or reacted contacts on bare 6H-SiC, it was 0.39 eV off (root mean square), and 0.18 eV too high on average. Seven more, on oxygen-covered 3C-SiC, were 0.71 eV too low. Over all 15, the difference between two contacts was 0.51 eV off, which is worse than the 0.41 eV of predicting none, and had the right sign in only 12 of 23 pairs that differ by 0.2 eV or more. Most compounds, and interface energies, are unchecked. The calculated gaps are 0.11 to 0.14 eV under the measured ones in Hara's thesis (Kyoto University). So these values are this method's, and aren't known to be a real contact's.", "properties": {}}, "notes": ["with one cell, the barrier is that of the arrangement found, and another search could give a different one", "every interface is clean and at 0 K; the search lets the outer 3 to 4 Å of each crystal mix, which for a reactive metal can take up most or all of the contact, as that may be only 11 Å thick", "the search is short and can miss the lowest arrangement, and the barriers have no image lowering or band bending", "the k-mesh is shifted to leave out the zone's centre, so states at a band's very edge aren't sampled; a negative barrier means that the Fermi level lies in the band, and its size is rough", "VASP supplied the band edges' small steps from the k-mesh to the true extrema, and the spin–orbit shift"], "electron_barrier_eV": 0.81, "hole_barrier_eV": 1.41, "hse06_band_gap_eV": 2.22, "interface_energy_J_per_m2": 0.98, "interface_energy_with_no_reservoir_J_per_m2": 1.78, "values_are": "means over the cells", "cells_without_a_result": 0, "barrier_standard_error_eV": 0.27, "barrier_standard_error_is": "from the 0.27 eV by which such a contact's cells usually scatter", "chemical_potentials_against_the_elements_eV": {"Si": -0.36, "C": -0.36, "Y": -1.81, "Pd": -0.6}, "cells": [{"contact_face": "(100)", "contact_strains_percent": [6.3, 6.3], "area_angstrom2": 37.9, "formula": "C36Pd22Si40Y6", "electron_barrier_eV": 0.81, "hole_barrier_eV": 1.41, "interface_energy_J_per_m2": 0.98, "k_mesh": [4, 4, 1], "largest_force_eV_per_angstrom": 0.032, "relaxation_settled": true, "thickest_mixed_layer_angstrom": 0.0, "contact_atoms": 28, "contact_atoms_over_3.6_angstrom_from_the_semiconductors": 20, "structure_from_the_learned_potential": {"lattice_angstrom": [[6.157, 0.0, 0.0], [0.0, 6.157, 0.0], [3.067, 3.048, 34.802]], "species": ["Pd", "Pd", "Y", "Y", "Pd", "Pd", "Pd", "Pd", "Si", "Si", "Si", "Si", "C", "C", "C", "C", "Si", "Si", "Si", "Si", "C", "C", "C", "C", "Si", "Si", "Si", "Si", "C", "C", "C", "C", "Si", "Si", "Si", "Si", "C", "C", "C", "C", "Si", "Si", "Si", "Si", "C", "C", "C", "C", "Si", "Si", "Si", "Si", "C", "C", "C", "C", "Si", "Si", "Si", "Si", "C", "C", "C", "C", "Si", "Si", "Si", "Si", "C", "C", "C", "C", "Si", "Si", "Si", "Si", "C", "C", "C", "C", "Si", "Si", "Si", "Si", "Pd", "Pd", "Pd", "Pd", "Y", "Y", "Pd", "Pd", "Pd", "Pd", "Pd", "Pd", "Y", "Pd", "Y", "Pd", "Pd", "Pd", "Pd", "Pd"], "cartesian_positions_angstrom": [[1.545, 3.095, -14.141], [4.623, 6.174, -14.141], [4.623, 3.095, -14.135], [1.544, 6.174, -14.135], [3.08, 1.559, -12.146], [0.002, 4.638, -12.146], [3.08, 4.636, -12.144], [0.002, 1.557, -12.144], [4.618, 1.522, -10.367], [1.54, 4.601, -10.366], [1.54, 1.565, -10.366], [4.619, 4.644, -10.366], [1.539, 0.005, -9.273], [4.617, 3.083, -9.274], [4.617, 0.005, -9.248], [1.539, 3.083, -9.249], [0.004, 0.003, -8.171], [3.075, 0.003, -8.171], [3.082, 3.083, -8.172], [6.153, 3.082, -8.173], [-0.001, 4.62, -7.084], [3.078, 1.543, -7.085], [-0.0, 1.543, -7.085], [3.078, 4.62, -7.083], [4.617, 4.621, -5.99], [1.539, 1.542, -5.991], [4.618, 1.54, -5.991], [1.538, 4.619, -5.99], [1.539, 0.002, -4.901], [1.539, 3.08, -4.901], [4.618, 0.002, -4.9], [4.618, 3.08, -4.902], [3.079, 3.079, -3.81], [3.079, 0.0, -3.81], [6.157, 3.079, -3.81], [6.157, 0.0, -3.81], [3.079, 4.618, -2.721], [3.079, 1.539, -2.721], [6.157, 4.618, -2.721], [6.157, 1.539, -2.721], [4.618, 1.539, -1.633], [4.618, 4.618, -1.633], [1.539, 1.539, -1.633], [1.539, 4.618, -1.633], [4.618, 3.079, -0.544], [4.618, 0.0, -0.544], [1.539, 3.079, -0.544], [1.539, 0.0, -0.544], [0.0, 0.0, 0.544], [0.0, 3.079, 0.544], [3.079, 0.0, 0.544], [3.079, 3.079, 0.544], [0.0, 1.539, 1.633], [0.0, 4.618, 1.633], [3.079, 1.539, 1.633], [3.079, 4.618, 1.633], [1.539, 4.618, 2.721], [1.539, 1.539, 2.721], [4.618, 4.618, 2.721], [4.618, 1.539, 2.721], [1.539, 0.0, 3.81], [1.539, 3.079, 3.81], [4.618, 0.0, 3.81], [4.618, 3.079, 3.81], [3.078, 3.077, 4.899], [3.08, -0.003, 4.899], [6.158, 3.076, 4.899], [6.157, -0.002, 4.899], [6.157, 4.615, 5.991], [6.157, 1.537, 5.992], [3.078, 1.537, 5.992], [3.078, 4.615, 5.994], [4.618, 1.538, 7.08], [1.539, 4.617, 7.08], [1.539, 1.532, 7.08], [4.619, 4.611, 7.08], [1.54, 3.074, 8.156], [4.618, 6.153, 8.156], [4.618, 3.074, 8.18], [1.54, 6.153, 8.18], [3.058, 3.072, 9.271], [6.137, 6.151, 9.27], [0.023, 3.073, 9.273], [3.102, 6.152, 9.273], [3.069, 4.608, 11.047], [6.15, 4.611, 11.048], [6.148, 1.53, 11.047], [3.071, 1.532, 11.048], [4.61, 3.07, 13.042], [1.532, 6.147, 13.042], [4.612, 6.151, 13.048], [1.534, 3.072, 13.048], [3.07, 1.53, 14.931], [3.073, 4.612, 14.932], [6.149, 4.609, 14.931], [6.151, 1.533, 14.93], [1.531, 6.146, 16.855], [4.611, 6.148, 16.855], [4.61, 3.067, 16.855], [1.533, 3.069, 16.855], [3.071, 1.527, 18.777], [3.072, 4.609, 18.777], [6.15, 4.606, 18.777], [6.15, 1.53, 18.778]]}, "structure_relaxed_in_r2scan": {"lattice_angstrom": [[6.157, 0.0, 0.0], [0.0, 6.157, 0.0], [3.069, 3.055, 34.774]], "species": ["Pd", "Pd", "Y", "Y", "Pd", "Pd", "Pd", "Pd", "Si", "Si", "Si", "Si", "C", "C", "C", "C", "Si", "Si", "Si", "Si", "C", "C", "C", "C", "Si", "Si", "Si", "Si", "C", "C", "C", "C", "Si", "Si", "Si", "Si", "C", "C", "C", "C", "Si", "Si", "Si", "Si", "C", "C", "C", "C", "Si", "Si", "Si", "Si", "C", "C", "C", "C", "Si", "Si", "Si", "Si", "C", "C", "C", "C", "Si", "Si", "Si", "Si", "C", "C", "C", "C", "Si", "Si", "Si", "Si", "C", "C", "C", "C", "Si", "Si", "Si", "Si", "Pd", "Pd", "Pd", "Pd", "Y", "Y", "Pd", "Pd", "Pd", "Pd", "Pd", "Pd", "Y", "Pd", "Y", "Pd", "Pd", "Pd", "Pd", "Pd"], "cartesian_positions_angstrom": [[1.542, 3.092, -14.156], [4.62, 6.17, -14.156], [4.62, 3.092, -14.137], [1.542, 6.171, -14.137], [3.079, 1.552, -12.165], [0.0, 4.631, -12.165], [3.08, 4.629, -12.166], [0.002, 1.55, -12.166], [4.619, 1.526, -10.375], [1.54, 4.605, -10.375], [1.54, 1.556, -10.373], [4.618, 4.635, -10.373], [1.54, 0.002, -9.276], [4.618, 3.08, -9.275], [4.618, 0.002, -9.251], [1.54, 3.081, -9.251], [0.002, 0.002, -8.174], [3.077, 0.002, -8.174], [3.081, 3.08, -8.173], [6.156, 3.08, -8.173], [0.0, 4.62, -7.084], [3.079, 1.54, -7.084], [0.0, 1.54, -7.084], [3.079, 4.62, -7.084], [4.618, 4.62, -5.994], [1.54, 1.542, -5.994], [4.618, 1.54, -5.994], [1.54, 4.618, -5.994], [1.539, 0.001, -4.902], [1.539, 3.079, -4.9], [4.618, 0.001, -4.901], [4.618, 3.079, -4.902], [3.079, 3.079, -3.81], [3.079, 0.0, -3.81], [6.157, 3.079, -3.81], [6.157, 0.0, -3.81], [3.079, 4.618, -2.721], [3.079, 1.539, -2.721], [6.157, 4.618, -2.721], [6.157, 1.539, -2.721], [4.618, 1.539, -1.633], [4.618, 4.618, -1.633], [1.539, 1.539, -1.633], [1.539, 4.618, -1.633], [4.618, 3.079, -0.544], [4.618, 0.0, -0.544], [1.539, 3.079, -0.544], [1.539, 0.0, -0.544], [0.0, 0.0, 0.544], [0.0, 3.079, 0.544], [3.079, 0.0, 0.544], [3.079, 3.079, 0.544], [0.0, 1.539, 1.633], [0.0, 4.618, 1.633], [3.079, 1.539, 1.633], [3.079, 4.618, 1.633], [1.539, 4.618, 2.721], [1.539, 1.539, 2.721], [4.618, 4.618, 2.721], [4.618, 1.539, 2.721], [1.539, 0.0, 3.81], [1.539, 3.079, 3.81], [4.618, 0.0, 3.81], [4.618, 3.079, 3.81], [3.078, 3.077, 4.903], [3.079, -0.001, 4.903], [6.158, 3.078, 4.903], [6.156, -0.001, 4.903], [6.157, 4.616, 5.993], [6.157, 1.538, 5.993], [3.078, 1.538, 5.993], [3.078, 4.616, 5.992], [4.618, 1.539, 7.083], [1.539, 4.617, 7.083], [1.539, 1.535, 7.083], [4.617, 4.613, 7.083], [1.539, 3.076, 8.16], [4.618, 6.154, 8.16], [4.618, 3.076, 8.185], [1.539, 6.154, 8.185], [3.063, 3.076, 9.283], [6.142, 6.154, 9.283], [0.015, 3.075, 9.284], [3.094, 6.153, 9.284], [3.073, 4.613, 11.075], [6.151, 4.614, 11.075], [6.151, 1.534, 11.075], [3.072, 1.536, 11.074], [4.611, 3.072, 13.049], [1.532, 6.151, 13.049], [4.612, 6.151, 13.068], [1.533, 3.072, 13.068], [3.072, 1.532, 14.915], [3.072, 4.61, 14.915], [6.15, 4.61, 14.915], [6.15, 1.532, 14.915], [1.532, 6.149, 16.844], [4.61, 6.149, 16.845], [4.611, 3.07, 16.844], [1.532, 3.07, 16.845], [3.071, 1.53, 18.774], [3.071, 4.608, 18.774], [6.15, 4.609, 18.774], [6.15, 1.53, 18.774]]}}], "notes_on_the_results": {"notes": ["the search could add or remove atoms at the chemical potentials given, as if from a reservoir, and the interface energy includes what that gained; had the two crystals been their only source, with pure elements left over, the same cells would give 1.78 J/m², or less if those elements reacted in turn"]}, "run_times": ["structure search with the learned potential PET-MAD, 2 runs (104 to 236 atoms): 426 to 708 s each on 16 vCPUs (Intel Xeon).", "r²SCAN relaxation in our DFT code (104 atoms): 42 s on 16 vCPUs (AMD EPYC).", "r²SCAN single point in our DFT code (104 atoms): 125 s on 16 vCPUs (AMD EPYC)."]}